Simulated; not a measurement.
{"material": "amorphous Si₄₀Al₃₁Hf₂₉ oxynitride with 50% N", "nominal_atomic_percent": {"Al": 12.52, "Hf": 11.71, "N": 29.81, "O": 29.81, "Si": 16.16}, "how_its_cells_were_made": "The learned potential PET-MAD-S 1.6 cooled 6 melts of about 101 atoms (starting temperature 4200 to 4400 K) at 91 to 98 K/ps, with its pressure corrected to DFT's, to 45% of their starting temperature, and then to 300 K in a few ps. VASP, in r²SCAN+rVV10 without spin, then relaxed each glass's atoms and volume at 0 K. Springs kept the hot anions from pairing. So fast a quench leaves more disorder than a real glass has, and the composition may really crystallise or unmix.", "cell": "Number 5 of 6. One cell's values scatter about the glass's.", "atoms_in_the_cell": {"Al": 12, "Hf": 12, "N": 30, "O": 29, "Si": 16}, "structure": {"method": "A learned potential's quench, last relaxed in r²SCAN+rVV10 by our DFT code.", "cubic_cell_side_angstrom": 10.644, "positions_angstrom": {"Al": [[7.44, 9.61, 2.85], [4.14, 7.37, 9.23], [10.0, 8.12, 3.83], [10.22, 4.7, 4.16], [6.25, 5.04, 8.79], [1.45, 3.38, 6.66], [7.47, 3.07, 0.26], [5.01, 9.76, 7.29], [7.42, 8.05, 8.21], [3.47, 9.61, 0.28], [5.37, 7.77, 1.75], [2.41, 9.14, 7.22]], "Hf": [[6.08, 2.7, 6.8], [10.36, 7.97, 6.74], [2.18, 6.92, 4.56], [1.3, 0.88, 9.15], [10.62, 3.12, 0.94], [5.99, 0.52, 9.66], [8.93, 5.09, 6.88], [8.07, 2.42, 3.66], [4.36, 9.69, 4.36], [6.09, 6.68, 5.88], [2.65, 6.38, 0.83], [9.53, 5.87, 9.78]], "N": [[3.98, 2.81, 5.82], [7.1, 7.01, 1.44], [5.06, 1.16, 7.82], [4.02, 5.79, 5.07], [0.7, 9.56, 7.74], [4.11, 7.89, 0.37], [2.01, 1.82, 7.47], [6.5, 5.91, 3.97], [2.5, 4.77, 7.22], [1.1, 3.73, 4.87], [2.51, 8.83, 4.06], [5.03, 10.62, 0.61], [5.54, 4.72, 7.04], [2.67, 10.36, 1.78], [10.16, 10.32, 10.03], [0.82, 0.76, 3.83], [3.52, 10.42, 6.28], [2.45, 6.56, 9.38], [8.4, 0.36, 3.63], [6.39, 2.42, 4.83], [1.85, 7.43, 6.63], [8.07, 9.61, 1.06], [10.56, 6.1, 7.94], [4.33, 1.01, 3.53], [1.4, 6.49, 2.6], [4.43, 3.8, 3.19], [5.69, 9.06, 3.01], [8.32, 7.48, 9.64], [7.94, 6.93, 6.63], [9.32, 5.75, 2.87]], "O": [[9.6, 1.54, 5.48], [0.22, 9.12, 2.68], [3.89, 8.64, 8.08], [0.44, 5.25, 0.58], [1.84, 2.96, 2.34], [9.79, 1.03, 8.01], [10.14, 3.12, 3.08], [10.05, 9.38, 5.14], [6.2, 3.61, 9.81], [8.79, 9.18, 7.64], [2.78, 10.41, 9.55], [3.28, 4.57, 0.78], [9.0, 3.96, 0.05], [8.04, 5.04, 8.61], [5.74, 6.76, 8.7], [7.73, 1.31, 10.31], [8.8, 4.2, 5.07], [3.95, 2.16, 1.1], [10.39, 3.46, 7.27], [8.0, 2.77, 7.24], [10.62, 6.8, 4.93], [7.26, 2.92, 1.99], [9.82, 7.33, 0.85], [4.29, 6.45, 2.46], [8.27, 8.05, 3.56], [1.13, 2.48, 10.23], [9.65, 1.43, 1.28], [6.35, 9.51, 8.53], [5.54, 8.66, 5.92]], "Si": [[10.57, 6.24, 1.84], [8.24, 8.0, 0.57], [9.89, 10.06, 8.43], [7.74, 6.53, 2.94], [0.97, 2.5, 3.72], [3.51, 1.37, 6.88], [1.59, 9.96, 3.03], [3.91, 4.57, 6.34], [4.8, 2.47, 4.25], [8.97, 0.26, 0.41], [9.87, 0.24, 4.45], [3.39, 3.43, 1.86], [9.46, 2.17, 6.97], [4.08, 0.72, 1.85], [1.75, 6.18, 7.88], [4.88, 5.42, 3.59]]}}, "density": {"method": "The volume that VASP's r²SCAN+rVV10 gave after the learned potential's quench.", "known_error": "It was 4% from the measured density (root mean square) in 45 oxide glasses and dense films.", "g_per_cm3": 5.23}, "thermal_conductivity": {"method": "Calculated by the harmonic theory of Allen and Feldman, in r²SCAN+rVV10 without spin, by our plane-wave PAW DFT code. That relaxed the cell's atoms again at its volume, to 0.003 eV/Å, and found its force constants by perturbation theory, at 500 eV and Γ. They were interpolated to 4×4×4 wavevectors, with the long-ranged forces of the Born charges. A mode's diffusivity sums its couplings to the others by the heat flux, and we gave that sum's delta function a Gaussian's standard deviation of 1.5 meV, which is four spacings of the lower half of the modes. The modes have Bose–Einstein statistics, and the structure is frozen at every temperature. Anharmonicity, the long free paths of sound waves, any electrons' heat and a film's interfaces are left out.", "known_error": "It usually reads low, and it failed its check on films. For about 55 bulk oxide glasses at room temperature, it gave a median 0.8 of the measured value, and 0.65 to 1.1 for eight in ten. About a quarter of those were measured as diffusivities, which we multiplied by our own heat capacities. For 19 oxide and nitride films the median was 0.8 too, but that range was 0.5 to 1.6, and it predicted the changes between one laboratory's films no better than assuming none. In–Zn and In–Ga–Zn oxides read 0.45 to 0.75, and no oxide of Hf or Zr could be checked. Other temperatures are nearly unchecked, and the cold values can be much lower still, as Si₃N₄'s was at 100 K.", "at_300_k_w_per_m_k": 0.806, "along_x_y_and_z_at_300_k_w_per_m_k": [0.762, 0.917, 0.739], "by_temperature_w_per_m_k": {"100 K": 0.341, "150 K": 0.504, "200 K": 0.633, "250 K": 0.731, "300 K": 0.806, "400 K": 0.906, "500 K": 0.966, "600 K": 1.0}}, "dielectric_response": {"method": "Perturbation theory in r²SCAN+rVV10 by our DFT code, on a shifted 2×2×2 mesh, with the ions' part from the harmonic modes at Γ. One soft mode can dominate that part in a cell.", "known_error": "These weren't themselves checked against measurements. In 356 oxide cells both constants were a median 2% above those of a method in VASP, whose static constant erred by about 25% against measured oxides. That one was 1.6 to 1.8 times too high for five of nine films with much La or Zr, and only 0.4 to 0.6 of the four highest measured constants, those of Nb₂O₅, SrTa₂O₆, LaLuO₃ and a bismuth borate.", "electronic_dielectric_constant": 4.05, "static_dielectric_constant": 10.8, "mean_born_charges_e": {"Al": 2.83, "Hf": 4.4, "N": -2.57, "O": -2.14, "Si": 3.28}}, "run_times": ["r²SCAN+rVV10 relaxation, perturbation theory with a field and Allen–Feldman sums in our DFT code (99 atoms): 547 s on 16 vCPUs (AMD EPYC)."]}